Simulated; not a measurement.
{"formula": "CsGdHgSe3", "space_group": "Cmcm", "property": "the band gap in LAK, TASK, mTASK or HLE17, semilocal stand-ins for a hybrid", "method": {"name": "a meta-GGA made for gaps, starting from the crystal as relaxed in r²SCAN+rVV10", "program": "VASP 6.6.1", "settings": {"functional": "mTASK"}, "in_general": "Each meta-GGA is self-consistent on the ground state's structure and magnetic order, without spin–orbit coupling. Against measured gaps, our mean signed errors for s–p semiconductors and for insulators over 4.5 eV were: TASK +0.1 and −0.5 eV, mTASK +0.4 and +0.5, LAK −0.2 and −2.4, HLE17 −0.3 and −1.7, and r²SCAN −0.6 and −2.5. All were low for oxides with empty d shells, and TASK averaged −0.7 in oxides and fluorides. VASP gives the levels, and our own scripts find the band edges. Any check in GPAW calls Libxc through a wrapper of our own for LAK and HLE17, and makes some of its PAW files afresh."}, "structure": {"cell": {"a": 4.27, "b": 15.812, "c": 11.096}, "sites": [["Cs", "4c", 0, 0.2564, 0.25], ["Gd", "4a", 0, 0, 0], ["Hg", "4c", 0, 0.5479, 0.25], ["Se", "4c", 0, 0.9395, 0.25], ["Se", "8f", 0, 0.3768, 0.5421]], "relaxed_in": "r²SCAN+rVV10", "starting_structure": "a measured one from the Crystallography Open Database"}, "values": {"band_gap_in_mTASK_in_eV": null, "excess_of_the_least_direct_gap_over_the_band_gap_in_mTASK_in_eV": null}, "notes_on_the_results": {"notes": ["Band gap in mTASK, by VASP, on the structure and in the magnetic order that r²SCAN+rVV10 gave: not settled, since the electrons did not reach self-consistency. VASP's last run ended with a residual of 0.132 in the density, where under 0.02 is needed."]}, "run_times": {"this_calculation": ["VASP, mTASK ground state and band-edge search, including its r²SCAN start, with its SCF unconverged (24 atoms, 12 k-points, spin-polarised): 2.1 h on 16 vCPUs (Intel Xeon)."]}}